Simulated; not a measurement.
{"formula": "Y6Sb5Se", "space_group": "C2/m", "property": "orbital make-up of the electronic states", "method": {"name": "r²SCAN+rVV10, with Löwdin's projections of the states", "program": "our DFT code", "known_error": "In our tests on 61 crystals, our DFT code and VASP agreed within 0.05 eV on a centre and 1 point on a share nine times in ten, but another choice of orbitals often changes a share by 10 to 60% of itself, and typically moves a centre by 0.1 eV, or by 0.3 for an early metal's d and 0.7 for a metal's p."}, "notes": ["Our DFT code projects the states on free atoms' orbitals, made orthogonal by Löwdin's method, and our own script averages over energy, so counts and shares are approximate.", "A shell's centre is the mean energy of the middle 80% of its filled states, over all its element's atoms, and its marks are the means around their 10% and 90% points. Its count includes its share of the bonds, so a formally empty shell has one too.", "Energies are from the Fermi level, and states are counted down to −17 eV. A shell may have gaps between its marks, so its centre is a mean and needn't be a level. Weight in a distant band can pull a mark far out, and the centre too.", "Densities of states are of both spins, and are converged to about 5%, except beside narrow peaks and in dips. Those at the Fermi level are averaged over about 0.1 eV, so beside a steep edge they take in its tail.", "The rest of the states lies in shells that aren't named, such as most elements' outer s, or in no orbital, as between the atoms. Most metals' empty p shells aren't projected on, so their neighbours' counts and shares take in part of that weight.", "The d shell of Y is wide enough to take in part of the neighbours' states, so its weight in the filled states and at the Fermi level can be too high.", "These states are calculated without spin–orbit coupling, which would split Sb 5p and Se 4p."], "values": {"filled_shells": {"Y 4d": {"electrons_per_atom": 2.0, "centre_eV": null, "lower_mark_eV": null, "upper_mark_eV": -1.2}, "Sb 5s": {"electrons_per_atom": 1.5, "centre_eV": -9.62, "lower_mark_eV": -10.2, "upper_mark_eV": -8.9}, "Sb 5p": {"electrons_per_atom": 3.9, "centre_eV": -2.74, "lower_mark_eV": -4.1, "upper_mark_eV": -1.6}, "Se 4p": {"electrons_per_atom": 4.7, "centre_eV": -4.52, "lower_mark_eV": -5.0, "upper_mark_eV": -3.1}}, "states_at_the_fermi_level_per_eV_per_atom": 0.19, "mean_states_per_eV_per_atom_in_ranges_from_the_fermi_level": {"−1.5 to 0 eV": 0.16, "−0.3 to 0 eV": 0.15, "0 to 0.3 eV": 0.23, "0 to 1.5 eV": 0.46}, "shares_at_the_fermi_level_percent": {"Y 4d": 80, "Sb 5p": 14, "Se 4p": 2, "the rest": 5}, "states_at_the_fermi_level_per_eV_per_atom_of_its_element": {"Y 4d": 0.3, "Sb 5s": 0.001, "Sb 5p": 0.061, "Se 4p": 0.035}}, "structure": {"cell": {"a": 7.489, "b": 12.977, "c": 7.489, "beta": 109.45}, "sites": [["Y", "4i", 0.2541, 0, 0.75], ["Y", "8j", 0.2469, 0.3354, 0.7473], ["Sb", "2a", 0, 0, 0], ["Sb", "4g", 0, 0.3318, 0], ["Sb", "4h", 0, 0.1664, 0.5], ["Se", "2d", 0, 0.5, 0.5]], "relaxed_in": "r²SCAN+rVV10", "starting_structure": "a calculated one from the Alexandria database"}, "ground_state": {"method": "r²SCAN+rVV10", "program": "our DFT code", "energy_above_hull_meV_per_atom": 0, "magnetic_order": "none"}, "notes_on_the_results": {"notes": ["Part of Y 4d lies far down, among the s bands, which pull its lower mark down to −8.1 eV, and can pull its centre too, which comes out at −3.12 eV, so neither is given as a value.", "Within 1.5 eV of the Fermi level the density of states, per eV and atom and averaged over about 0.1 eV, is highest (0.76) at the upper end of that range. Within 1.5 eV of the Fermi level it is lowest (0.088) at −0.85 eV."]}, "run_times": {"this_property": ["Our DFT code, r²SCAN+rVV10 single point with density of states (12 atoms, 180 k-points, 1,210-point k-mesh for the density of states): 76 s on 16 vCPUs (AMD EPYC)."]}}